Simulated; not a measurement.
{"formula": "Pd2Ge", "space_group": "P-62m", "property": "electric field gradients and quadrupole couplings", "method": {"name": "r²SCAN", "program": "dft", "known_error": "In our tests on 74 crystals, 83 quadrupole couplings of various elements lay typically 10% from the measured ones, and within 25% four times in five, though small ones can be far off."}, "caution": "Some of these results are doubtful; see the notes after them.", "values": {"sites": null}, "structure": {"cell": {"a": 6.66, "c": 3.526}, "sites": [["Pd", "3f", 0.3935, 0, 0], ["Pd", "3g", 0.7333, 0, 0.5], ["Ge", "1a", 0, 0, 0], ["Ge", "2d", "1/3", "2/3", 0.5]], "relaxed_in": "r²SCAN", "starting_structure": "a calculated one from the Materials Project"}, "ground_state": {"method": "r²SCAN", "program": "dft", "energy_above_hull_meV_per_atom": 0, "magnetic_order": "none"}, "notes_on_the_results": {"notes": ["The gradients are for atoms at rest. Vzz is the tensor's principal value of largest size, in 10²¹ V/m², and η its asymmetry. C_Q is the size of eQVzz/h, for ⁷³Ge, which has spin 9/2 and Q = −196 mb (Stone, IAEA, INDC(NDS)-0833, 2021). A site's number counts its element's sites in the structure's order. None is given as a value, since a gradient at Ge didn't settle.", "The gradient at Ge1 didn't settle, since its Vzz of about −0.14 changes by 0.06 on a coarser mesh of k-points.", "At Ge2, Vzz = +8.00 along c and η = 0, so ⁷³Ge has C_Q = 37.9 MHz and its highest NQR line at 6.32 MHz.", "By Löwdin's projections, Ge2's p orbital along the axis of Vzz holds 0.86 electrons, and the two across it 0.97 each on average. These counts move charge from anions to cations, so they compare only between sites with like neighbours, and to about 0.03 electron. So small an imbalance says little about the gradient.", "Vzz at other sites: Pd1 −3.11, Pd2 +1.90 (with η = 0.81). Vzz at Pd is unsure, since it's what is left of large parts that cancel, on which our codes have disagreed.", "At another element's site that isn't called unsure, a coarser mesh of k-points may change the gradient by up to a quarter, or by 0.04 × 10²¹ V/m² where it is small.", "The remaining notes are on the crystal's structure and ground state.", "Learned potentials relaxed some other structures of this formula and put them higher, and DFT didn't calculate them, so one may still be lower."]}, "run_times": {"this_property": ["r²SCAN single point with electric field gradients (9 atoms, 3,381 k-points): 13 s on 16 vCPUs (AMD EPYC).", "r²SCAN single point with electric field gradients (9 atoms, 1,800 k-points): 35 s on 4 vCPUs (AMD EPYC).", "r²SCAN single point (9 atoms, 896 k-points): 33 s on 4 vCPUs (AMD EPYC).", "Together these used 8.0 vCPU-minutes."]}}